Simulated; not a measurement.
{"formula": "Mn2TiTe6", "space_group": "C2/m", "property": "band gap", "method": {"name": "HSE06, without phonons or spin–orbit coupling", "program": "dft", "known_error": "In our tests HSE06 left no gap in two magnets that are measured to have one of about 1 eV or more."}, "notes": ["The calculation keeps the crystal's symmetry, so it could miss a gap that needs orbitals or charges to order, or atoms to pair.", "The remaining notes are on the crystal's structure and ground state.", "r²SCAN+rVV10 can give a metal moments that are too large, or that the real one lacks, and can choose the wrong order."], "values": {"band_gap_eV": 0.0}, "structure": {"cell": {"a": 17.125, "b": 3.82, "c": 7.873, "beta": 106.31}, "sites": [["Mn", "4i", 0.3361, 0, 0.6719], ["Ti", "2a", 0, 0, 0], ["Te", "4i", 0.167, 0, 0.085], ["Te", "4i", 0.1715, 0, 0.5767], ["Te", "4i", 0.5008, 0, 0.7461]], "relaxed_in": "r²SCAN+rVV10", "starting_structure": "a guess, made by putting other elements into another crystal's structure, and relaxing or resizing it with learned potentials"}, "ground_state": {"method": "r²SCAN+rVV10", "program": "dft", "energy_above_hull_meV_per_atom": 29, "band_gap_eV": 0.0, "band_gap_with_spin_orbit_eV": 0.0, "magnetic_order": "ferromagnetic"}, "notes_on_the_results": {"notes": ["Neither spin has a gap at the Fermi level in HSE06."]}, "run_times": {"this_property": ["HSE06 single point with band energies (9 atoms, 80 k-points, bands at 9 k-points, spin-polarised): 12 min on 16 vCPUs (AMD EPYC).", "HSE06 single point with band energies (9 atoms, 80 k-points, bands at 9 k-points, spin-polarised): 6.8 min on 32 vCPUs (AMD EPYC).", "PBEsol+U single point, 2 runs (9 atoms, 15 k-points, spin-polarised): 8 to 12 s each on 4 vCPUs (AMD EPYC).", "PBEsol+U search for the lowest filling of the orbitals (9 atoms, 15 k-points, spin-polarised, light settings): 62 s on 4 vCPUs (AMD EPYC).", "Together these used 6.8 vCPU-hours."]}}